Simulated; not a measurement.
{"material": "amorphous SiO₂", "defect": "Sb in place of Si", "method": "These results are calculated by density functional theory, in the hybrid HSE06 unless a key names another functional. The film is modelled by 6 periodic cells, with no surface, which were chosen from 12 for a low energy, a wide gap and few dangling bonds. First the learned potential PET-MAD-S 1.6 quenched them from the melt at about 80 K/ps, with springs to keep hot anions from pairing. r²SCAN then aged each by keeping whichever of over 100 local disturbances lowered it, and r²SCAN+rVV10 relaxed it to zero stress. Plain r²SCAN then relaxed its atoms once more. Each site is a random Si atom of a cell. The film only relaxes about the defect, and isn't melted or annealed with it, so an impurity that was there during growth may be bonded otherwise. Our plane-wave PAW DFT code relaxed each charge at fixed volume and spin, first in r²SCAN (500 eV) from distorted starts and from the neighbouring charges' structures, and then in HSE06 (450 eV) from the best of those, at the k-point (¼, ¼, ¼), with Γ too for the band edges. Spin–orbit coupling and zero-point motion are left out. Charged cells have Kumagai and Oba's correction, and vertical levels that of Gake et al., both in our own code, with the film's dielectric constants from perturbation theory in r²SCAN, at Γ in one to three of its cells.", "known_error": "In our tests, mostly on vacancies, H and main-group guests in oxides and nitrides, a site's thermodynamic level in HSE06 moved by 0.05 eV in VASP at the same structures (root mean square), by 0.2 in a cell four times as large, and by 0.2 with 60% more starts, which moved a mean of six sites by 0.1. Most hardly moved, and a few by 1 eV or more. Those starts moved HSE06's vertical levels by 0.4 eV, and formation energies in both HSE06 and r²SCAN by 0.2, apart from two sites in Si₃N₄. Where we compared them, HSE06's gaps of such cells lay from about 1.5 eV under measured ones (SiO₂ and AlN) to about 1 over (Nb₂O₅), so whether a level near an edge is in a real film's gap isn't settled.", "check_against_measurements": "In HSE06, eleven vertical levels in amorphous oxides were 0.9 eV from measured absorption, photoemission and detrapping energies (root mean square), which misses our bar of 0.6, though an absorption also has the attraction that these leave out. The error in a change was 1.2 eV, against 2.1 for predicting none. HSE06's thermodynamic levels in two silicate glasses failed against redox potentials in melts: under 80% of pairs were in order, and changes were worse than predicting none. A melt compensates each charge and these cells don't, and the errors follow the defect's charge, by about 1 eV for each unit.", "warnings": ["Some of these results are doubtful; see the notes after them."], "definitions": "A level is the Fermi level at which two relaxed charges are equal in energy, whatever barrier lies between them. A vertical level keeps the atoms of its first charge, and has no attraction between electron and hole. Each method's edges are its own highest filled and lowest empty levels of the same cell with nothing added. They can be tail states, and they and the film's own traps can lie on the miscoordinated atoms that a fast quench leaves. U is the level at which a charge gains an electron less that at which it loses one. It is given only at sites where every carrier is on or beside the defect, and the spin on the Sb changes in both steps with no bond between anions made or broken, so its mean needn't be the difference of the mean levels. A carrier counts as spread if under about half of it lies in a sphere of 15 atoms' volume. So small a cell can't hold a shallow, hydrogen-like state. A state with no unpaired electron is spin-restricted. Each method has its own state of each charge, which is the lowest that it found, except that one with a spread carrier has to be 0.7 eV lower to count, and one with a carrier trapped elsewhere 0.5 eV. Charges that weren't tried can be lower, as the film itself can trap further carriers. A bond is any contact within 0.45 Å of the covalent radii's sum that no third atom bridges at over 80°. Formation energies have the Fermi level at the method's own valence edge, and exchange atoms with rhombohedral Sb and Si. They leave out what the glass itself gained, where undoing the defect shows a gain. If the Sb held all the change, its formal valence would be the charge plus 4. An atom's spin or share is that in its Voronoi cell.", "charges_tried": ["+1", "0", "−1"], "site": "3 of 6", "place_angstrom": [3.24, 10.19, 6.12], "bonds_of_the_Si_that_was_there_in_r2scan": "O at 1.61, O at 1.61, O at 1.61, O at 1.63 Å", "the_host_cells_atoms_by_number_of_bonds_in_r2scan": {"O": {"2": 72}, "Si": {"4": 36}}, "structure_before_relaxing_made_from_the_r2scan_host": {"lattice_angstrom": [[11.573, 0.278, -0.173], [0.278, 11.647, -0.398], [-0.173, -0.398, 12.012]], "positions_angstrom": {"O1": [11.55, 1.8, 0.83], "O2": [6.22, 11.76, 7.34], "O3": [9.06, 4.94, 7.55], "O4": [9.46, 1.67, 4.5], "O5": [2.82, 9.29, 10.07], "O6": [7.83, 0.16, 9.58], "O7": [5.97, 9.45, 3.18], "O8": [5.04, 8.09, 9.3], "O9": [9.36, 8.62, 0.98], "O10": [10.92, 0.62, 6.37], "O11": [7.13, 5.08, 9.16], "O12": [0.29, 8.32, 0.13], "O13": [6.18, 2.17, 6.28], "O14": [11.46, 4.52, 8.47], "O15": [6.84, 6.25, 6.73], "O16": [9.42, 6.23, 2.07], "O17": [9.95, 2.42, 8.13], "O18": [7.97, 3.73, 5.26], "O19": [4.25, 6.67, 6.3], "O20": [4.4, 7.66, 2.12], "O21": [3.64, 11.32, 11.55], "O22": [7.16, 9.54, 8.37], "O23": [1.06, 10.72, 11.32], "O24": [9.03, 8.34, 3.58], "O25": [0.81, 1.28, 8.5], "O26": [10.84, 4.31, 1.14], "O27": [2.21, 3.88, 9.85], "O28": [11.27, 8.5, 5.04], "O29": [9.69, 3.98, 3.41], "O30": [7.28, 8.12, 10.61], "O31": [9.84, 0.25, 11.17], "O32": [7.1, 7.46, 2.0], "O33": [9.38, 9.54, 9.69], "O34": [6.67, 11.41, 4.75], "O35": [1.03, 6.26, 1.43], "O36": [5.77, 2.05, 1.22], "O37": [2.91, 9.65, 0.79], "O38": [0.55, 5.64, 10.83], "O39": [10.62, 11.47, 8.32], "O40": [3.7, 2.53, 2.79], "O41": [3.81, 9.52, 7.5], "O42": [4.88, 0.26, 3.14], "O43": [10.87, 10.9, 0.81], "O44": [11.3, 9.16, 2.58], "O45": [2.97, 0.24, 9.46], "O46": [2.83, 4.79, 7.46], "O47": [3.2, 2.32, 7.94], "O48": [2.83, 7.27, -0.07], "O49": [8.33, 0.5, 6.56], "O50": [5.54, 6.06, 10.92], "O51": [5.14, 8.74, -0.09], "O52": [2.07, 9.24, 5.57], "O53": [10.55, 3.68, 5.95], "O54": [6.18, 2.53, 3.71], "O55": [4.28, 10.4, 4.9], "O56": [2.76, 7.27, 8.41], "O57": [4.34, 1.89, 10.96], "O58": [8.51, 7.28, 8.47], "O59": [1.81, 7.33, 3.75], "O60": [1.57, 6.69, 6.22], "O61": [5.64, 11.17, 9.85], "O62": [9.91, 10.68, 4.3], "O63": [0.06, 3.0, 11.02], "O64": [4.72, 4.18, 9.17], "O65": [2.75, 4.99, 2.92], "O66": [5.87, 7.0, 4.3], "O67": [11.7, 5.56, 3.37], "O68": [1.82, 3.33, 1.11], "O69": [5.49, 4.56, 5.28], "O70": [2.43, 0.01, 6.89], "O71": [6.23, 3.59, 11.29], "O72": [4.28, 4.17, 0.85], "Si73": [10.28, 3.91, 7.55], "Si74": [9.55, 11.15, 9.48], "Si75": [2.54, 10.13, 11.44], "Si76": [1.23, 6.99, 0.02], "Si77": [10.85, 9.31, 1.02], "Si78": [2.36, 0.97, 8.18], "Si79": [3.82, 8.29, 0.74], "Si80": [5.73, 7.65, 10.69], "Si81": [1.28, 7.89, 5.18], "Si82": [9.57, 0.42, 5.51], "Si83": [10.37, 9.19, 3.91], "Si84": [8.11, 8.6, 9.3], "Si85": [7.85, 5.89, 7.96], "Si86": [3.59, 8.6, 8.82], "Si87": [5.63, 6.13, 5.65], "Si88": [6.75, 11.07, 8.69], "Si89": [8.7, 7.67, 2.13], "Si90": [5.91, 4.7, 10.13], "Si91": [0.65, 4.19, 10.08], "Si92": [2.87, 6.34, 7.09], "Si93": [5.47, 10.8, 3.89], "Si94": [10.89, 1.11, 7.92], "Si95": [5.82, 7.87, 2.92], "Si96": [6.72, 0.65, 6.44], "Si97": [4.03, 0.35, 10.66], "Si98": [0.32, 3.05, 0.6], "Si99": [9.45, 3.27, 4.8], "Si100": [10.43, 5.05, 2.49], "Si101": [5.29, 3.13, 0.09], "Si102": [1.47, 5.98, 2.95], "Si103": [3.26, 3.78, 8.63], "Si104": [3.12, 3.77, 1.92], "Si105": [5.14, 1.8, 2.71], "Si106": [6.44, 3.27, 5.12], "Si107": [11.2, 0.36, 0.21], "Sb108": [3.24, 10.19, 6.12]}}, "gap_in_hse06_ev": 7.48, "gap_in_r2scan_ev": 6.37, "levels": [{"charges": "+1/0", "above_valence_edge_in_hse06_ev": 2.44, "below_conduction_edge_in_hse06_ev": 5.03, "above_valence_edge_in_r2scan_ev": 1.47}, {"charges": "0/−1", "above_valence_edge_in_hse06_ev": 3.49, "below_conduction_edge_in_hse06_ev": 3.98, "above_valence_edge_in_r2scan_ev": 2.65}], "vertical_levels": [{"from_charge": "+1", "to_charge": "0", "above_valence_edge_in_hse06_ev": 4.69, "below_conduction_edge_in_hse06_ev": 2.79}, {"from_charge": "0", "to_charge": "+1", "above_valence_edge_in_hse06_ev": 0.5, "below_conduction_edge_in_hse06_ev": 6.97}, {"from_charge": "0", "to_charge": "−1", "above_valence_edge_in_hse06_ev": 4.87, "below_conduction_edge_in_hse06_ev": 2.61}, {"from_charge": "−1", "to_charge": "0", "above_valence_edge_in_hse06_ev": 2.3, "below_conduction_edge_in_hse06_ev": 5.18}], "u_by_charge_in_hse06_ev": {"0": 1.05}, "states_in_hse06": [{"charge": "+1", "unpaired_electrons": 0, "lowest_of_the_charges_tried_at_fermi_levels": "below 2.44 eV", "formation_energy_in_r2scan_ev": 4.43, "correction_included_in_hse06_ev": 0.56, "bonds_of_the_added_Sb": "O at 1.84, O at 1.84, O at 1.85, O at 1.86 Å", "unpaired_electrons_tried_in_either_method": [0], "starts": {"HSE06": 1, "r²SCAN": 7}, "largest_force_ev_per_angstrom": 0.04, "relaxed_positions_of_atoms_that_moved_over_0.15_angstrom": {"O7": [6.12, 9.43, 3.1], "O8": [5.05, 7.94, 9.36], "O28": [11.11, 8.31, 5.05], "O34": [6.43, 11.32, 4.89], "O41": [4.02, 9.51, 7.6], "O42": [5.08, 0.26, 2.97], "O50": [5.73, 6.06, 11.03], "O52": [1.77, 9.17, 5.61], "O55": [4.09, 10.32, 4.39], "O70": [2.49, 0.26, 6.8], "Si81": [1.11, 7.72, 5.18], "Si93": [5.54, 10.78, 3.7]}}, {"charge": "0", "unpaired_electrons": 1, "carriers": "on or beside the defect", "lowest_of_the_charges_tried_at_fermi_levels": "above 2.44 eV and below 3.49 eV", "formation_energy_in_r2scan_ev": 5.9, "bonds_of_the_added_Sb": "O at 1.89, O at 1.89, O at 1.98, O at 2.00 Å", "atoms_with_most_spin": [{"atom": "Sb108", "spin": 0.44}, {"atom": "O55", "spin": 0.24, "from_the_added_atom_angstrom": 2.0, "bonds": "Si at 1.62, Sb at 2.00 Å"}, {"atom": "O41", "spin": 0.17, "from_the_added_atom_angstrom": 2.0, "bonds": "Si at 1.60, Sb at 1.98 Å"}], "unpaired_electrons_tried_in_either_method": [1], "starts": {"HSE06": 1, "r²SCAN": 14}, "largest_force_ev_per_angstrom": 0.029, "relaxed_positions_of_atoms_that_moved_over_0.15_angstrom": {"O5": [2.58, 9.14, 10.22], "O7": [6.11, 9.47, 3.1], "O8": [4.94, 8.42, 9.36], "O28": [11.19, 8.37, 5.06], "O34": [6.37, 11.39, 4.79], "O36": [5.99, 2.3, 1.07], "O40": [3.87, 2.46, 2.66], "O41": [3.15, 9.41, 7.65], "O42": [5.39, 0.32, 2.74], "O46": [2.75, 4.77, 7.32], "O49": [8.21, 0.43, 6.47], "O50": [5.44, 6.19, 10.69], "O52": [1.88, 9.35, 5.19], "O54": [6.31, 2.66, 3.63], "O55": [3.97, 10.72, 3.99], "O56": [2.91, 7.01, 8.65], "O59": [1.79, 7.12, 3.85], "O60": [1.64, 6.95, 6.4], "O64": [4.72, 4.28, 8.98], "O67": [11.7, 5.4, 3.37], "O68": [1.8, 3.2, 1.18], "O70": [2.61, 0.17, 6.71], "O71": [6.14, 3.74, 11.14], "Si80": [5.68, 7.78, 10.65], "Si86": [3.38, 8.53, 8.97], "Si90": [5.86, 4.82, 9.97], "Si93": [5.51, 10.89, 3.53], "Si101": [5.27, 3.25, -0.03], "Si102": [1.47, 5.83, 2.98], "Si105": [5.39, 1.92, 2.53], "Sb108": [3.5, 10.09, 5.83]}}, {"charge": "−1", "unpaired_electrons": 0, "carriers": "on or beside the defect", "lowest_of_the_charges_tried_at_fermi_levels": "above 3.49 eV", "formation_energy_in_r2scan_ev": 8.55, "correction_included_in_hse06_ev": 0.3, "bonds_of_the_added_Sb": "O at 1.95, O at 1.95, O at 2.12, O at 2.13 Å", "unpaired_electrons_tried_in_either_method": [0, 2], "starts": {"HSE06": 1, "r²SCAN": 19}, "largest_force_ev_per_angstrom": 0.012, "relaxed_positions_of_atoms_that_moved_over_0.15_angstrom": {"O1": [11.34, 1.83, 0.92], "O5": [2.48, 9.09, 10.31], "O7": [6.12, 9.52, 3.1], "O8": [4.83, 8.54, 9.36], "O19": [4.32, 6.67, 6.45], "O21": [3.67, 11.22, 11.44], "O23": [1.07, 10.85, 11.53], "O25": [0.92, 1.17, 8.38], "O30": [7.16, 8.21, 10.5], "O34": [6.41, 11.47, 4.71], "O36": [6.03, 2.41, 1.08], "O40": [3.91, 2.48, 2.66], "O41": [2.89, 9.42, 7.7], "O42": [5.5, 0.36, 2.66], "O45": [3.1, 0.22, 9.35], "O46": [2.71, 4.79, 7.33], "O48": [2.83, 7.28, 0.09], "O49": [8.22, 0.45, 6.46], "O50": [5.35, 6.25, 10.57], "O52": [2.0, 9.37, 5.13], "O54": [6.34, 2.7, 3.63], "O55": [3.96, 10.86, 3.91], "O56": [2.88, 7.0, 8.7], "O59": [1.79, 7.13, 3.84], "O60": [1.66, 6.97, 6.38], "O61": [5.78, 11.3, 9.86], "O64": [4.71, 4.25, 8.93], "O65": [2.75, 4.85, 2.96], "O66": [5.85, 7.16, 4.39], "O67": [11.7, 5.41, 3.39], "O68": [1.78, 3.14, 1.24], "O70": [2.69, 0.12, 6.69], "O71": [6.08, 3.82, 11.14], "O72": [4.14, 4.2, 0.75], "Si78": [2.48, 0.91, 8.04], "Si80": [5.59, 7.84, 10.59], "Si86": [3.24, 8.58, 8.97], "Si90": [5.81, 4.86, 9.93], "Si93": [5.48, 10.96, 3.48], "Si101": [5.24, 3.29, -0.03], "Si102": [1.46, 5.84, 2.99], "Si105": [5.44, 1.95, 2.52], "Sb108": [3.7, 10.02, 5.83]}}], "notes_on_the_results": {"warnings": ["HSE06 often shares a hole between two O in silica, as at five of our six sites of Al there, where spin resonance finds it on one."]}}